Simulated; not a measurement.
{"formula": "Na3Tb2DyS6", "space_group": "C2/m", "property": "band gap", "method": {"name": "HSE06, without phonons or spin–orbit coupling", "program": "our DFT code", "known_error": "In our tests on six semiconductors with 4f electrons in the core, HSE06's gap was narrower than the measured one, mostly an edge of absorption, by 0.35 eV on average and by up to 0.6."}, "notes": ["HSE06's band edges were sought on its k-mesh, at points where the ground state's bands lie at or near their edges, and where its own levels pointed to a narrower gap. So a place that symmetry doesn't fix is usually taken from those bands, and is only rough.", "Real 4f levels can lie within the gap, and absorb light below it.", "Coordinates of k are in the reciprocal axes of the conventional cell.", "The remaining notes are on the crystal's structure and ground state.", "Tb and Dy are calculated as trivalent, with their 4f electrons held in the core, so those moments and levels are left out. Their PAW files are pslibrary's, regenerated with an added f projector that was set by agreement with VASP."], "values": {"band_gap_eV": 3.18, "gap_type": "indirect", "valence_top_at": "Γ", "conduction_bottom_at": "zone-boundary point k = (0.5, 0.5, −0.5)", "least_direct_gap_eV": 3.55, "least_direct_gap_at": "near k = (0, 0.85, 0)"}, "structure": {"cell": {"a": 6.899, "b": 11.951, "c": 7.008, "beta": 109.16}, "sites": [["Na", "2a", 0, 0, 0], ["Na", "4g", 0, 0.3333, 0], ["Tb", "4h", 0, 0.1667, 0.5], ["Dy", "2d", 0, 0.5, 0.5], ["S", "4i", 0.2442, 0, 0.7288], ["S", "8j", 0.2424, 0.334, 0.7289]], "relaxed_in": "r²SCAN", "starting_structure": "a calculated one from the Alexandria database"}, "ground_state": {"method": "r²SCAN", "program": "our DFT code", "energy_above_hull_meV_per_atom": 0, "band_gap_eV": 2.64, "magnetic_order_without_4f_moments": "none"}, "run_times": {"this_property": ["Our DFT code, HSE06 single point with band energies (12 atoms, 36 k-points, bands at 4 k-points): 2.1 min on 16 vCPUs (Intel Xeon)."]}}